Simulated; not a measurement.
{"formula": "Ba2Cu2PuS5", "space_group": "C2/m", "property": "relaxed structure and formation energy", "method": {"name": "r²SCAN", "program": "dft", "known_error": "On compounds of Pa to Cm in our tests, with or without rVV10, it missed over 50 measured formation enthalpies by 0.07 to 0.08 eV per atom and 147 volumes by 2.2% on average."}, "notes": ["A learned potential took the relaxation's first steps, and DFT finished it. No distortion of lower symmetry was looked for, except any that an order of spins or orbitals brings, so the crystal may be unstable against one.", "The values with spin–orbit coupling rest on a further run, with no atom moved and the spins started along c. All the others leave it out. With Pa to Cm we haven't tested the coupling's effect on the formation energy against measurement, and it can differ much between functionals and between programs.", "The hull is built from a list of measured and predicted phases of these elements, in the same method. Most of those were relaxed by a learned potential and then loosely by DFT, which in a few left the potential's cell as it was.", "In our tests the cohesive energies of 22 transition metals missed by 0.4 eV per atom on average, and a compound carries its elements' errors in proportion.", "In our tests the cohesive energies of Th to Cm missed by up to 1 eV per atom.", "The density takes Pu's mass number as 244.", "A label such as S1 counts that element's sites, in the structure's order.", "The formation energy is relative to bcc Ba, fcc Cu, distorted δ-Pu (not its usual form, antiferromagnetic in r²SCAN, unlike the real metal) and orthorhombic S₈.", "Our list of phases has no other structure of this formula, so none was compared.", "A partly filled 5f shell has several states in r²SCAN, and a calculation can end in one that is up to 0.1 eV per atom above the lowest, with another gap and another ranking of the magnetic orders.", "The moments on plutonium are the spins alone, without the orbital moment, which opposes the spin and is usually as large or larger. The real moments on plutonium, and their order, may be quite different, or they may vanish. With five 5f electrons plutonium's real moment is about 1 μB at most, and with six it is zero, so a larger spin here doesn't mean a larger real moment.", "Plutonium has no stable isotope, so this crystal is radioactive.", "r²SCAN can choose the wrong magnetic order, or give one to a crystal that really has none."], "values": {"formation_energy_eV_per_atom": -1.707, "energy_above_hull_meV_per_atom": 0, "cohesive_energy_eV_per_atom": 4.69, "band_gap_eV": 0.23, "gap_is_direct": false, "least_direct_gap_eV": 0.39, "density_g_per_cm3": 5.75, "volume_Å3_per_atom": 23.3, "magnetic_order": "antiferromagnetic", "kind_of_order_is_decided_in_this_method": true, "net_moment_μB_per_formula_unit": 0.0, "formation_energy_with_spin_orbit_eV_per_atom": -1.71, "band_gap_with_spin_orbit_eV": 0.28, "dimensions_of_bonding": 3, "is_polar": false, "nearest_neighbours_Å": {"Cu–S": 2.31, "Pu–S": 2.68, "Ba–S": 3.09}, "neighbours": {"Ba": "8 S at 3.09 to 3.47 Å", "Cu": "4 S (1 at 2.31, 1 at 2.32 and 2 at 2.37 Å) and 2 Pu at 3.24 Å [CuS₄ tetrahedron, angles 104 to 118°]", "Pu": "6 S (2 at 2.68 and 4 at 2.76 Å) and 4 Cu at 3.24 Å [PuS₆ octahedron, angles 86 to 94°]", "S1": "2 Cu at 2.31 Å (180° apart) and 4 Ba at 3.09 Å", "S2": "2 Cu at 2.37 Å (118° apart), 1 Pu at 2.68 Å and 3 Ba (2 at 3.20 and 1 at 3.47 Å)", "S3": "1 Cu at 2.32 Å, 2 Pu at 2.76 Å and 3 Ba (1 at 3.38 and 2 at 3.39 Å)"}, "shortest_distances_of_other_pairs_Å": {"Ba–Cu": 3.69}, "lowest_mixture_of_other_formulas": [{"formula": "BaCuPuS3", "space_group": "Cmcm", "share_of_atoms": 0.6, "formation_energy_eV_per_atom": -1.865, "structure_is_from": "OQMD"}, {"formula": "BaCuS2", "space_group": "P4/nmm", "share_of_atoms": 0.4, "formation_energy_eV_per_atom": -1.364, "structure_is_from": "the Materials Project"}], "energy_above_that_mixture_meV_per_atom": -42}, "structure": {"cell": {"a": 13.699, "b": 4.055, "c": 9.322, "beta": 115.87}, "sites": [["Ba", "4i", 0.1776, 0, 0.6987], ["Cu", "4i", 0.4488, 0, 0.7052], ["Pu", "2a", 0, 0, 0], ["S", "2d", 0, 0.5, 0.5], ["S", "4i", 0.1438, 0, 0.308], ["S", "4i", 0.3883, 0, 0.0656]], "relaxed_in": "r²SCAN", "before_relaxation": {"source": "a guess, made by putting other elements into another crystal's structure, and relaxing or resizing it with learned potentials", "space_group": "C2/m", "cell": {"a": 13.634, "b": 4.082, "c": 9.353, "beta": 115.9}, "sites": [["Ba", "4i", 0.177, 0, 0.6998], ["Cu", "4i", 0.4466, 0, 0.7018], ["Pu", "2a", 0, 0, 0], ["S", "2d", 0, 0.5, 0.5], ["S", "4i", 0.1431, 0, 0.309], ["S", "4i", 0.3899, 0, 0.066]]}}, "notes_on_the_results": {"notes": ["Through its 8 S, Ba shares faces with 2 Ba, edges with 5 Ba, 5 Cu and 3 Pu, and corners with 2 Ba, 3 Cu and 3 Pu. Through its 4 S, Cu shares edges with 5 Ba and 2 Pu, and corners with 3 Ba and 3 Cu (Cu–S–Cu 118 to 180°). Through its 6 S, Pu shares edges with 6 Ba, 4 Cu and 2 Pu, and corners with 6 Ba.", "The relaxed crystal is itself among the listed phases, one built by analogy with a form of Ba₂Cu₂US₅.", "Its gap is called direct or indirect in the zone of the magnetic cell, which is twice as large as the crystal's primitive cell and folds its bands. r²SCAN puts the filled 5f levels of plutonium too high and the empty ones too low, so the real gap may be much wider than r²SCAN's.", "Spin–orbit coupling changes the gap by at most a third, and on average narrows the direct gaps by under a third of the least one, so the bands are taken not to be inverted by it."]}, "run_times": {"relaxation_and_ground_state": ["The learned potential PET-OMat, first guess at the structure, which DFT may not use (10 atoms): 6 s on 4 vCPUs (AMD EPYC).", "r²SCAN single point, 6 runs (10 atoms, spin-polarised): from 62 s (54 k-points, light settings) to 1.8 min (72 k-points, light settings) on 4 vCPUs (Intel Xeon), summing to 8.1 min.", "r²SCAN single point, 12 runs (spin-polarised): from 16 s (20 atoms, 30 k-points, light settings) to 8.4 min (40 atoms, 56 k-points) on 16 vCPUs, summing to 28 min.", "r²SCAN single point, 2 runs (40 atoms, 96 k-points, spin-polarised): 18 to 31 min each on 32 vCPUs (Intel Xeon).", "r²SCAN relaxation, 6 runs (spin-polarised): from 1.8 min (10 atoms, 108 k-points, 5 steps) to 13 min (40 atoms, 56 k-points, 7 steps) on 16 vCPUs, summing to 36 min.", "r²SCAN relaxation, 3 runs (40 atoms, spin-polarised): from 13 min (56 k-points, 2 steps) to 67 min (96 k-points, 6 steps) on 32 vCPUs, summing to 98 min.", "r²SCAN single point with band energies, 3 runs (20 atoms, spin-polarised): from 52 s (36 k-points, bands at 14 k-points) to 2.0 min (90 k-points, bands at 115 k-points) on 16 vCPUs (AMD EPYC), summing to 4.4 min.", "r²SCAN+SOC single point with band energies, with its SCF unconverged, 2 runs (20 atoms, 36 k-points): 22 min (bands at 14 k-points) and 28 min (with a search for the band edges over many further k-points) on 16 vCPUs (Intel Xeon).", "r²SCAN+SOC single point with band energies, 2 runs (20 atoms, 36 k-points): 88 min (bands at 14 k-points) and 2.6 h (with a search for the band edges over many further k-points) on 16 vCPUs (Intel Xeon).", "Together these used 176 vCPU-hours."]}}